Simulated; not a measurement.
{"film": "amorphous Nb₂O₅", "guest": "Ge", "charge": "+4", "method": "Plane-wave PAW DFT in our DFT code, at Γ, in fixed periodic cells with one added atom of the guest. Many starts were proposed by a learned potential, and r²SCAN found every structure here, with a cutoff of 330 eV, coarse grids and a held total spin. Energies are single points at those structures, with a free spin and the program's search for lower electronic states, in r²SCAN, r²SCAN+rVV10 and PBEsol at 570 eV, and in HSE06 and DD-PBE0 at 510 eV. (The cutoffs are smooth, and the program's warnings quote their upper ends, 10% higher.) Another method may prefer another site, spin or path than r²SCAN's. DD-PBE0 is PBE0 with 1/ε∞ of exact exchange, here 0.21. A full shell with a wide gap was tested for a magnetic state only in r²SCAN. There is no spin–orbit coupling, and no thermal or zero-point term. A cell's highest filled and lowest empty Kohn–Sham levels are given where they lie at the guest, shifted for its images, which can put them outside the gap.", "cells": "The film is modelled by 6 periodic cells, with no surface, which were chosen from 8 for a low energy and a wide gap. First the learned potential PET-MAD-S 1.6 quenched them from the melt at a median rate of about 60 K/ps, with springs to keep hot anions from pairing. r²SCAN, in an earlier build of our DFT code, then aged each by keeping whichever of over 100 local disturbances lowered it, and r²SCAN+rVV10 relaxed it to zero stress. This record uses 2 of them.", "check_against_measurements": "This film and charge haven't been checked. In the method's main check, which it missed, singly charged ions' barriers in SiO₂ and As₂Se₃ were about a quarter too low. Six looser comparisons were from 56% too low to 31% too high, and four disputed or doubtful measurements were missed by factors of 2 to 9.", "known_errors": "Cells' barriers scatter by a median 21% of their mean. A missed chain leaves a barrier too high, and a missed site too low. Searched twice as hard from another seed, 11 barriers under 2.8 eV moved by a mean of 7% (37% at worst). Higher ones are usually too high: 11 moved by a mean of 12% (39% at worst), mostly downwards. The RPA, at r²SCAN's structures, differed from 113 full shells' barriers by a mean of 4%, and VASP's r²SCAN from 14 barriers by 1%. In cells four times as large, 9 barriers at charge +1 moved by a mean of 1.4%, and 3 other saddles weren't found again. Real films have rarer and deeper traps, and other defects, than a few small cells do.", "film_alone": {"atoms_in_a_cell": {"Nb": 30, "O": 75}, "density_g_per_cm3": 4.68, "r²SCAN_permittivity_at_Γ_as_a_median_of_three_cells": {"static": 28.26, "optical": 4.8}, "gap_at_Γ_eV": {"r²SCAN": 3.12, "r²SCAN+rVV10": 3.12, "PBEsol": 2.72, "HSE06": 4.12, "DD-PBE0": 4.53}}, "definitions": "A cell's barrier is the highest top on the lowest chain of hops found that takes the guest from its lowest site to a site at least 10 Å away, and counts from the lowest site. The search, in r²SCAN, pulled the guest from the low sites in many directions, ran elastic bands between some of them, converged the saddles that mattered, and relaxed to both sides of each. The other methods were run only at the first site and r²SCAN's one or two highest tops, so they can miss their own highest. It's that atom's own barrier, with no field and no other defect. The charge is the whole cell's, and the barrier has no correction for its images. The film's strain energy is that of its atoms as they stand, with the guest taken away, over the untouched film. Its lasting change compares the last site with the first, each emptied and relaxed. Two of the film's atoms count as bonded up to 0.33 Å over their covalent radii's sum, unless both are Si, Ge, B or P and they share two or more N, O or C neighbours. A bond is listed as broken or made only if their distance also changes by over 0.5 Å, and a metal's contacts with metals, Si or Ge aren't listed.", "this_charge's_mean_energy_over_the_stablest_at_mid-gap_eV": {"r²SCAN": 0.0, "HSE06": 0.0}, "methods_spread_percent_of_r²SCAN's": 11, "methods_agree_on_the_cells'_order": true, "by_cell": {"cell 1": {"search": "6 paths that a learned potential proposed, 354 pulls and 10 bands met 215 sites and 49 converged saddles, in 15,488 force calls, of which the last 4,276 gained little or nothing.", "r²SCAN": {"lowest_site": {"film's_bonds_changed": {"broken": {"Nb–O": 1}, "made": {"Nb–O": 2}}, "neighbours_Å": "O 1.77, O 1.80, O 1.81, O 1.86, O 1.94", "guest's_Bader_charge_e": 2.53, "cell's_moment_μB": 0, "film's_strain_energy_eV": 7.29, "atoms_within_3.6_Å_of_the_guest_xyz": "O 1.49 0.09 -0.96; O -1.43 -0.93 -0.59; O -0.75 1.62 -0.32; O 0.04 0.52 1.78; O 0.63 -1.73 0.60; Nb -1.07 -2.84 -0.02; O 2.75 -0.07 1.32; Nb -1.13 2.14 1.91; O 0.44 -2.45 -1.85; Nb 2.26 -1.96 -0.88; O -1.26 0.50 -2.85; Nb 1.65 -0.81 2.58; Nb -0.73 2.46 -2.08; O -2.86 1.36 1.56; Nb 3.45 0.93 -0.41"}, "highest_top": {"distance_from_the_lowest_site_Å": 10.1, "film's_bonds_changed_since_then": {"broken": {"Nb–O": 7}, "made": {"Nb–O": 6}}, "neighbours_Å": "O 1.77, O 1.78, O 1.79, O 1.82", "guest's_Bader_charge_e": 2.48, "cell's_moment_μB": 0, "film's_strain_energy_eV": 8.46, "atoms_within_3.6_Å_of_the_guest_xyz": "O -0.84 -0.96 1.23; O -1.21 0.98 -0.85; O 1.10 1.38 0.30; O 1.47 -1.07 -0.04; O 0.04 -1.73 -2.00; O 1.19 0.13 2.59; O 0.88 1.21 -2.43; Nb 0.44 2.61 -1.15; O -2.40 -1.39 -1.23; Nb 2.83 -0.04 1.21; Nb -2.73 -1.66 0.60; O -0.64 -3.20 -0.01; Nb 1.02 -3.01 -0.84; O -1.73 1.55 2.36; Nb 0.04 -1.35 3.10; O -3.32 -0.08 1.21"}, "hops": [{"top_eV": 1.98, "neighbours_at_the_top_Å": "O 1.82, O 1.86, O 1.92, O 1.93, O 1.93, O 2.29", "next_site_eV": 1.1, "neighbours_there_Å": "O 1.80, O 1.81, O 1.81, O 1.89, O 1.91", "guest_moves_Å": 5.1, "film's_largest_move_Å": 1.6, "lesser_sites_passed": 9}, {"top_eV": 2.02, "neighbours_at_the_top_Å": "O 1.74, O 1.79, O 1.88, O 1.88, O 2.29, O 2.38", "next_site_eV": 0.51, "neighbours_there_Å": "O 1.73, O 1.85, O 1.86, O 1.89, O 1.89", "guest_moves_Å": 2.8, "film's_largest_move_Å": 1.7, "lesser_sites_passed": 2}, {"top_eV": 1.17, "neighbours_at_the_top_Å": "O 1.75, O 1.76, O 1.79, O 1.82", "next_site_eV": 0.17, "neighbours_there_Å": "O 1.74, O 1.79, O 1.86, O 1.90, O 1.92", "guest_moves_Å": 0.1, "film's_largest_move_Å": 2.0, "lesser_sites_passed": 7}, {"top_eV": 2.19, "neighbours_at_the_top_Å": "O 1.75, O 1.77, O 1.82, O 1.88, O 2.36", "next_site_eV": 0.95, "neighbours_there_Å": "O 1.79, O 1.83, O 1.88, O 1.88, O 1.92, O 1.94", "guest_moves_Å": 2.7, "film's_largest_move_Å": 2.6, "lesser_sites_passed": 2}, {"top_eV": 2.29, "neighbours_at_the_top_Å": "O 1.68, O 1.73, O 1.76, O 2.10, O 2.16", "next_site_eV": 0.72, "neighbours_there_Å": "O 1.73, O 1.76, O 1.77, O 1.79", "guest_moves_Å": 2.6, "film's_largest_move_Å": 1.3, "lesser_sites_passed": 2}, {"top_eV": 2.33, "neighbours_at_the_top_Å": "O 1.77, O 1.78, O 1.79, O 1.82", "next_site_eV": 1.84, "neighbours_there_Å": "O 1.80, O 1.82, O 1.83, O 1.87, O 1.94", "guest_moves_Å": 1.6, "film's_largest_move_Å": 0.7, "lesser_sites_passed": 1}], "film's_bonds_changed_at_the_end": {"broken": {"Nb–O": 7}, "made": {"Nb–O": 6}}, "lasting_change_in_the_film_eV": 0.68}}, "cell 2": {"search": "6 paths that a learned potential proposed, 495 pulls and 15 bands met 341 sites and 67 converged saddles, in 23,069 force calls, of which the last 1,402 gained little or nothing.", "r²SCAN": {"lowest_site": {"film's_bonds_changed": {"broken": {"Nb–O": 13}, "made": {"Nb–O": 9}}, "neighbours_Å": "O 1.78, O 1.80, O 1.82, O 1.90, O 1.90", "guest's_Bader_charge_e": 2.54, "cell's_moment_μB": 0, "film's_strain_energy_eV": 6.83, "atoms_within_3.6_Å_of_the_guest_xyz": "O -0.88 -1.04 1.15; O 0.93 1.23 0.94; O 0.04 0.58 -1.73; O 1.64 -0.86 -0.40; O -1.62 0.98 0.02; Nb -2.51 0.32 1.64; Nb 3.02 0.27 0.67; Nb -2.05 1.10 -2.08; O -2.37 -0.74 -1.91; Nb 1.80 0.26 -2.63; O 2.74 1.40 -1.19; O 0.48 -2.92 -1.60; O 2.60 -0.41 2.34; O 1.69 -2.77 1.45; Nb 1.16 3.00 1.62"}, "highest_top": {"distance_from_the_lowest_site_Å": 9.2, "film's_bonds_changed_since_then": {"broken": {"Nb–O": 10}, "made": {"Nb–O": 10}}, "neighbours_Å": "O 1.71, O 1.76, O 1.77, O 2.10, O 2.24", "guest's_Bader_charge_e": 2.46, "cell's_moment_μB": 0, "film's_strain_energy_eV": 9.07, "atoms_within_3.6_Å_of_the_guest_xyz": "O -1.51 -0.38 0.73; O 0.84 -1.19 -1.00; O 0.54 1.66 0.31; O 0.74 -0.69 1.84; O -0.99 0.42 -1.97; Nb -0.94 -0.97 2.58; O -1.94 -1.93 -1.46; O 3.05 0.22 -0.77; O 1.45 1.67 -2.45; Nb 2.22 2.42 -0.55; Nb -0.34 -2.92 -1.62; O -1.41 1.14 2.88; Nb 0.38 0.28 -3.48; Nb -0.27 2.59 2.45; Nb 2.88 -1.83 -1.15"}, "hops": [{"top_eV": 1.24, "neighbours_at_the_top_Å": "O 1.73, O 1.77, O 1.81, O 2.04, O 2.33", "next_site_eV": 0.08, "neighbours_there_Å": "O 1.74, O 1.80, O 1.81, O 1.88, O 1.96", "guest_moves_Å": 0.1, "film's_largest_move_Å": 0.8, "lesser_sites_passed": 4}, {"top_eV": 2.09, "neighbours_at_the_top_Å": "O 1.68, O 1.75, O 1.79, O 2.20, O 2.26", "next_site_eV": 0.93, "neighbours_there_Å": "O 1.70, O 1.76, O 1.79, O 1.80", "guest_moves_Å": 3.0, "film's_largest_move_Å": 3.1, "lesser_sites_passed": 9}, {"top_eV": 1.9, "neighbours_at_the_top_Å": "O 1.79, O 1.81, O 1.85, O 1.86, O 1.92", "next_site_eV": 0.23, "neighbours_there_Å": "O 1.74, O 1.75, O 1.77, O 1.78", "guest_moves_Å": 3.4, "film's_largest_move_Å": 2.6, "lesser_sites_passed": 5}, {"top_eV": 1.93, "neighbours_at_the_top_Å": "O 1.74, O 1.74, O 1.76, O 1.79", "next_site_eV": 0.75, "neighbours_there_Å": "O 1.74, O 1.75, O 1.76, O 1.79", "guest_moves_Å": 1.4, "film's_largest_move_Å": 2.1, "lesser_sites_passed": 1}, {"top_eV": 1.6, "neighbours_at_the_top_Å": "O 1.72, O 1.72, O 1.75, O 2.18, O 2.29", "next_site_eV": 0.37, "neighbours_there_Å": "O 1.74, O 1.74, O 1.77, O 1.77", "guest_moves_Å": 1.4, "film's_largest_move_Å": 1.1}, {"top_eV": 2.16, "neighbours_at_the_top_Å": "O 1.71, O 1.76, O 1.77, O 2.10, O 2.24", "next_site_eV": 1.32, "neighbours_there_Å": "O 1.77, O 1.78, O 1.86, O 1.91, O 1.95", "guest_moves_Å": 2.6, "film's_largest_move_Å": 1.6, "lesser_sites_passed": 3}], "film's_bonds_changed_at_the_end": {"broken": {"Nb–O": 11}, "made": {"Nb–O": 12}}, "lasting_change_in_the_film_eV": 1.11}}}, "doubts": ["Some of these results are doubtful; see the notes after them."], "notes_on_the_results": {"doubts": ["In cell 1 the guest leaves the film damaged, so a lower way probably exists, which may be a collective one.", "In cell 2 the guest leaves the film damaged, so a lower way probably exists, which may be a collective one.", "The search in cell 2 was still finding lower chains or sites near its end."]}, "run_times": ["further relaxations at one charge, in r²SCAN at the searches' cutoff, in our DFT code, 2 runs (106 atoms): 96 to 129 s each on one H100.", "a stretch of the search for hops, in r²SCAN at the searches' cutoff, in our DFT code, 5 runs (106 atoms): 457 to 1,444 s each on one H100.", "searches for saddles and their ends with a learned potential, and not DFT, 4 runs (106 atoms): 701 to 796 s each on one shared H100.", "saddles from proposed paths, in r²SCAN at the searches' cutoff, in our DFT code, 2 runs (106 atoms): 137 to 184 s each on one H100.", "single points in r²SCAN, with the search for lower states, in our DFT code, 8 runs (105 to 106 atoms): 299 to 1,020 s each on 8 vCPUs (AMD EPYC 9755).", "single points in r²SCAN, then r²SCAN+rVV10, then PBEsol, with the search for lower states, in our DFT code, 6 runs (106 atoms): 150 to 239 s each on 8 vCPUs (AMD EPYC 9755).", "single points in HSE06, then DD-PBE0, with the search for lower states, in our DFT code, 6 runs (106 atoms): 15 to 26 s each on one H100.", "relaxations of the film with the guest taken out, in r²SCAN at the searches' cutoff, in our DFT code, 2 runs (105 atoms): 354 to 808 s each on 4 vCPUs (AMD EPYC 9755).", "bands that could complete a lower chain, in r²SCAN at the searches' cutoff, in our DFT code (106 atoms): 31 s on one H100."]}